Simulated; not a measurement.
{"formula": "CaAg3In2", "space_group": "C2/m", "property": "Bader charges", "method": {"name": "r²SCAN, with Bader's analysis of the density", "program": "our DFT code", "known_error": "In our tests on over 100 crystals, our DFT code's and VASP's mean charges of an element differed by 0.01 e in the median, and by about 0.3 e at most, in perchlorates, where our DFT code's match a calculation with all the electrons."}, "notes": ["Sites are numbered by element in the order of the structure's list, and are given only where an element's atoms differ by 0.05 e or more.", "A Bader charge is not an oxidation state: in a salt it's usually smaller, and in an alloy it also counts how the atoms share the space.", "Our own script averages the atoms' charges, and gives any maximum of the density on a bond between two like atoms of a non-metal or metalloid to those atoms.", "Electrons between the atoms, as in an electride, count as an atom's unless the density has a maximum there."], "structure": {"cell": {"a": 17.484, "b": 4.681, "c": 6.607, "beta": 102.59}, "sites": [["Ca", "4i", 0.1172, 0, 0.1494], ["Ag", "4i", 0.0708, 0, 0.6481], ["Ag", "4i", 0.3031, 0, 0.0822], ["Ag", "4i", 0.3695, 0, 0.5063], ["In", "4i", 0.232, 0, 0.6605], ["In", "4i", 0.4827, 0, 0.2134]], "relaxed_in": "r²SCAN", "starting_structure": "a calculated one from the Alexandria database"}, "values": {"mean_charges_e": {"Ca": 1.41, "Ag": -0.46, "In": -0.01}, "charges_of_unlike_sites_e": {"Ag1": -0.43, "Ag2": -0.43, "Ag3": -0.52, "In1": 0.11, "In2": -0.13}, "mean_basin_volumes_Å3": {"Ca": 15.0, "Ag": 22.5, "In": 24.6}}, "ground_state": {"method": "r²SCAN", "program": "our DFT code", "energy_above_hull_meV_per_atom": 34, "magnetic_order": "none"}, "run_times": {"this_property": ["Our DFT code, r²SCAN single point with Bader charges (12 atoms, 360 k-points): 19 s on 16 vCPUs (AMD EPYC)."]}}